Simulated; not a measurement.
{"series": "Core levels after a step on hydroxylated α-Al₂O₃(0001), with 15.3 bridging OH per nm²: first AlL₃ binds at O–H and loses L as HL; and in this step O₃ enters a C–H bond of the grafted group's L", "what_changes": "the ligand L", "about": "These values are gathered from the members' own records, and the series may have further members that aren't given here. A pair of members is compared in the methods that have both. The methods disagree on it if two put it in opposite orders, each by more than any stated margin, and it's otherwise too close to tell if one is within that margin. Signs are counted likewise. A percentage is null where the mean size is within the margin. Agreement between methods doesn't show that they're right.", "quantities": [{"quantity": "Al 2p3/2 binding energy from the clean face's vacuum level, in eV", "methods_and_checks": ["Plane-wave PAW DFT in VASP 6.6.1, as the difference of total energies with and without a core hole, corrected on a surface for the hole's periodic images. Each functional takes the same structure, which r²SCAN+rVV10 in our DFT code relaxed, mostly from a learned potential's proposal. Each element's binding energies are tied to one measured line, so the functionals' agreement on their size shows little, and it's their changes between members that test them. The runs have a frozen core, and on our test molecules r²SCAN's 2p shifts of Al, Si, P and S were on average 6 to 7% larger than all-electron PySCF's, by up to 0.6 eV, and some metals' were off by as large a share or more. A small shift whose initial- and final-state parts nearly cancel can be off by a larger one. A member with unlike atoms of an element gives the sort that its note names. Unless the quantity names an element, that atom can be of another element from one member to the next, as the one that binds comes first. Outside metals each face has its own zero, its vacuum level, so a change of binding energy between faces includes that of their potentials, and spectra wouldn't show it as it stands. Members can differ in their site and coverage, and their own records have the known errors."], "members": [{"member": "Et", "note": "2p3/2 of Al in C4H10AlO3, bonded to 2 C and O, and to 2 O of the surface; its sort is unchecked against measurements", "r²SCAN": 77.21, "HSE06": 77.16, "PBEsol": 77.06}, {"member": "Me", "note": "2p3/2 of Al in C2H6AlO3, bonded to 2 C and O, and to 2 O of the surface; its own record has a doubt; its sort is unchecked against measurements", "r²SCAN": 77.28, "HSE06": 77.22, "PBEsol": 77.14}], "agreement": {"margin": 0.1, "all methods": {"on_each_member's_sign": {"agree": 2, "disagree": 0}, "on_each_pair's_order": {"agree": 0, "disagree": 0, "too_close_to_tell": 1}}, "HSE06 against r²SCAN": {"on_each_member's_sign": {"agree": 2, "disagree": 0}, "on_each_pair's_order": {"agree": 0, "disagree": 0, "too_close_to_tell": 1}, "mean_difference": -0.055, "mean_absolute_difference_as_percent_of_the_mean_size": 0.1, "mean_absolute_difference_in_changes_between_members_as_percent_of_their_mean_size": null}, "PBEsol against r²SCAN": {"on_each_member's_sign": {"agree": 2, "disagree": 0}, "on_each_pair's_order": {"agree": 0, "disagree": 0, "too_close_to_tell": 1}, "mean_difference": -0.145, "mean_absolute_difference_as_percent_of_the_mean_size": 0.2, "mean_absolute_difference_in_changes_between_members_as_percent_of_their_mean_size": null}}}, {"quantity": "O 1s binding energy from the clean face's vacuum level, in eV", "methods_and_checks": ["Plane-wave PAW DFT in VASP 6.6.1, as the difference of total energies with and without a core hole, corrected on a surface for the hole's periodic images. Each functional takes the same structure, which r²SCAN+rVV10 in our DFT code relaxed, mostly from a learned potential's proposal. Each element's binding energies are tied to one measured line, so the functionals' agreement on their size shows little, and it's their changes between members that test them. The runs have a frozen core, and on our test molecules r²SCAN's 2p shifts of Al, Si, P and S were on average 6 to 7% larger than all-electron PySCF's, by up to 0.6 eV, and some metals' were off by as large a share or more. A small shift whose initial- and final-state parts nearly cancel can be off by a larger one. A member with unlike atoms of an element gives the sort that its note names. Unless the quantity names an element, that atom can be of another element from one member to the next, as the one that binds comes first. Outside metals each face has its own zero, its vacuum level, so a change of binding energy between faces includes that of their potentials, and spectra wouldn't show it as it stands. Members can differ in their site and coverage, and their own records have the known errors."], "members": [{"member": "Et", "note": "1s of O in C4H10AlO3, bonded to H, O and Al; its own record has a doubt; its sort is unchecked against measurements. Its energy was slow to settle, probably as electrons drifted into a level that the hole pulls down, so every functional's value may include some or all of that transfer.", "r²SCAN": 537.72, "HSE06": 537.88, "PBEsol": 537.65}, {"member": "Me", "note": "1s of O in C2H6AlO3, bonded to H, O and Al; its own record has a doubt; its sort is unchecked against measurements", "r²SCAN": 537.62, "HSE06": 537.79, "PBEsol": 537.54}], "agreement": {"margin": 0.1, "all methods": {"on_each_member's_sign": {"agree": 2, "disagree": 0}, "on_each_pair's_order": {"agree": 0, "disagree": 0, "too_close_to_tell": 1}}, "HSE06 against r²SCAN": {"on_each_member's_sign": {"agree": 2, "disagree": 0}, "on_each_pair's_order": {"agree": 0, "disagree": 0, "too_close_to_tell": 1}, "mean_difference": 0.165, "mean_absolute_difference_as_percent_of_the_mean_size": 0.0, "mean_absolute_difference_in_changes_between_members_as_percent_of_their_mean_size": 10.0}, "PBEsol against r²SCAN": {"on_each_member's_sign": {"agree": 2, "disagree": 0}, "on_each_pair's_order": {"agree": 0, "disagree": 0, "too_close_to_tell": 1}, "mean_difference": -0.075, "mean_absolute_difference_as_percent_of_the_mean_size": 0.0, "mean_absolute_difference_in_changes_between_members_as_percent_of_their_mean_size": 10.0}}}, {"quantity": "C 1s binding energy from the clean face's vacuum level, in eV", "methods_and_checks": ["Plane-wave PAW DFT in VASP 6.6.1, as the difference of total energies with and without a core hole, corrected on a surface for the hole's periodic images. Each functional takes the same structure, which r²SCAN+rVV10 in our DFT code relaxed, mostly from a learned potential's proposal. Each element's binding energies are tied to one measured line, so the functionals' agreement on their size shows little, and it's their changes between members that test them. The runs have a frozen core, and on our test molecules r²SCAN's 2p shifts of Al, Si, P and S were on average 6 to 7% larger than all-electron PySCF's, by up to 0.6 eV, and some metals' were off by as large a share or more. A small shift whose initial- and final-state parts nearly cancel can be off by a larger one. A member with unlike atoms of an element gives the sort that its note names. Unless the quantity names an element, that atom can be of another element from one member to the next, as the one that binds comes first. Outside metals each face has its own zero, its vacuum level, so a change of binding energy between faces includes that of their potentials, and spectra wouldn't show it as it stands. Members can differ in their site and coverage, and their own records have the known errors."], "members": [{"member": "Et", "note": "1s of C in C4H10AlO3, bonded to 2 H, C and Al; its sort is unchecked against measurements", "r²SCAN": 287.33, "HSE06": 287.37, "PBEsol": 287.48}, {"member": "Me", "note": "1s of C in C2H6AlO3, bonded to 2 H, O and Al; its own record has a doubt; its sort is unchecked against measurements", "r²SCAN": 288.85, "HSE06": 288.91, "PBEsol": 288.93}], "agreement": {"margin": 0.1, "all methods": {"on_each_member's_sign": {"agree": 2, "disagree": 0}, "on_each_pair's_order": {"agree": 1, "disagree": 0}}, "HSE06 against r²SCAN": {"on_each_member's_sign": {"agree": 2, "disagree": 0}, "on_each_pair's_order": {"agree": 1, "disagree": 0}, "mean_difference": 0.05, "mean_absolute_difference_as_percent_of_the_mean_size": 0.0, "mean_absolute_difference_in_changes_between_members_as_percent_of_their_mean_size": 1.3}, "PBEsol against r²SCAN": {"on_each_member's_sign": {"agree": 2, "disagree": 0}, "on_each_pair's_order": {"agree": 1, "disagree": 0}, "mean_difference": 0.115, "mean_absolute_difference_as_percent_of_the_mean_size": 0.0, "mean_absolute_difference_in_changes_between_members_as_percent_of_their_mean_size": 4.6}}}, {"quantity": "shift from the substrate's own line, of a surface atom that the species has changed, in eV", "methods_and_checks": ["Plane-wave PAW DFT in VASP 6.6.1, as the difference of total energies with and without a core hole, corrected on a surface for the hole's periodic images. Each functional takes the same structure, which r²SCAN+rVV10 in our DFT code relaxed, mostly from a learned potential's proposal. Each element's binding energies are tied to one measured line, so the functionals' agreement on their size shows little, and it's their changes between members that test them. The runs have a frozen core, and on our test molecules r²SCAN's 2p shifts of Al, Si, P and S were on average 6 to 7% larger than all-electron PySCF's, by up to 0.6 eV, and some metals' were off by as large a share or more. A small shift whose initial- and final-state parts nearly cancel can be off by a larger one. A member with unlike atoms of an element gives the sort that its note names. Unless the quantity names an element, that atom can be of another element from one member to the next, as the one that binds comes first. Outside metals each face has its own zero, its vacuum level, so a change of binding energy between faces includes that of their potentials, and spectra wouldn't show it as it stands. Members can differ in their site and coverage, and their own records have the known errors."], "members": [{"member": "Et", "note": "1s of surface O bonded to 2 Al, and to Al of the species; its sort is unchecked against measurements", "r²SCAN": -0.44, "HSE06": -0.42, "PBEsol": -0.42}, {"member": "Me", "note": "1s of surface O bonded to 2 Al, and to Al of the species; its own record has a doubt; its sort is unchecked against measurements", "r²SCAN": -0.32, "HSE06": -0.31, "PBEsol": -0.31}], "agreement": {"margin": 0.1, "all methods": {"on_each_member's_sign": {"agree": 2, "disagree": 0}, "on_each_pair's_order": {"agree": 1, "disagree": 0}}, "HSE06 against r²SCAN": {"on_each_member's_sign": {"agree": 2, "disagree": 0}, "on_each_pair's_order": {"agree": 1, "disagree": 0}, "mean_difference": 0.015, "mean_absolute_difference_as_percent_of_the_mean_size": 3.9, "mean_absolute_difference_in_changes_between_members_as_percent_of_their_mean_size": 8.3}, "PBEsol against r²SCAN": {"on_each_member's_sign": {"agree": 2, "disagree": 0}, "on_each_pair's_order": {"agree": 1, "disagree": 0}, "mean_difference": 0.015, "mean_absolute_difference_as_percent_of_the_mean_size": 3.9, "mean_absolute_difference_in_changes_between_members_as_percent_of_their_mean_size": 8.3}}}]}